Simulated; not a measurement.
{"formula": "CePdCuGe2", "space_group": "I-4m2", "property": "magnetic ground state among collinear orders", "method": {"name": "r²SCAN", "program": "dft", "known_error": "On compounds of Ce, Yb and the actinides in our tests, it told rightly whether a magnet has a net moment or is an antiferromagnet in 29 of 41, and gave moments to 30 of 43 that have no magnetic order. Its competing phases and elements may have used any of our builds. Put on one zero, their energies agreed within 0.13 meV per atom in nine of ten, but about one magnetic run in fifty ended in another state."}, "notes": ["The moments are spins alone, and a site's is that within a sphere whose radius is about 0.4 of its atom's shortest bond.", "r²SCAN leaves the 4f electron of trivalent Ce at the Fermi level, which can make an insulator a metal. A partly filled 4f shell has several states in r²SCAN, and a calculation can end in one that is up to 0.1 eV per atom above the lowest.", "r²SCAN can give a metal moments that are too large, or that the real one lacks, and can choose the wrong order.", "The moment on Ce is the spin alone, without the orbital moment, which opposes the spin and is usually larger."], "caution": "Some of these results are doubtful; see the notes after them.", "structure": {"cell": {"a": 4.251, "c": 10.177}, "sites": [["Ce", "2a", 0, 0, 0], ["Pd", "2c", 0, 0.5, 0.25], ["Cu", "2d", 0, 0.5, 0.75], ["Ge", "4e", 0, 0, 0.3775]], "relaxed_in": "r²SCAN", "starting_structure": "a calculated one, made by putting other elements into a structure from the Materials Project or the Crystallography Open Database and relaxing it with the learned potential PET-OMat"}, "values": {"magnetic_order": "antiferromagnetic", "kind_of_order_is_decided_in_this_method": true, "net_moment_μB_per_formula_unit": 0.0, "site_moments_μB": {"Ce": [0.93, -0.93]}, "list_of_orders": [{"order": "the ground state's order (spins opposed in all of the Ce–Ce pairs at 4.25 Å and half at 5.91 Å)", "energy_meV_per_magnetic_atom": -17.3}, {"order": "spins opposed in none of the Ce–Ce pairs at 4.25 Å and all at 5.91 Å", "energy_meV_per_magnetic_atom": -9.1}, {"order": "spins opposed in half of the Ce–Ce pairs at 4.25 Å and half at 5.91 Å", "energy_meV_per_magnetic_atom": -6.6}, {"order": "parallel spins", "energy_meV_per_magnetic_atom": 0}]}, "ground_state": {"method": "r²SCAN", "program": "dft", "energy_above_hull_meV_per_atom": 4}, "notes_on_the_results": {"notes": ["By their coarse meshes of k-points, the list's energies can be several meV off.", "Spins are opposed in all of the Ce–Ce pairs at 4.25 Å and in half at 5.91 Å. The spins form alternating (110) layers, 3.0 Å apart.", "This is the lowest state found from five collinear starts. The list's distances and energies, per Ce, are from rougher runs with fewer k-points, on the structure relaxed from parallel spins. With the full k-points, and relaxed only where that promised a gain, this state lies 12.2 meV per Ce below parallel spins. Relaxing this order promised next to no gain, so its structure is the one to which the parallel start relaxed. The list leaves out the state without moments, which lies at +79."]}}